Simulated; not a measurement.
{"formula": "CrPO4", "space_group": "Imma", "property": "relaxed structure and formation energy", "method": {"name": "r²SCAN+U (U = 1 eV on Cr)", "program": "dft", "known_error": "On oxides and halides with a U in our tests, it missed measured formation enthalpies by 0.03 eV per atom and volumes by 1% on average. Its competing phases and elements may have used one too. Put on one zero, their energies agreed within 0.13 meV per atom in nine of ten, but about one magnetic run in fifty ended in another state."}, "notes": ["A learned potential took the relaxation's first steps, and DFT finished it. No distortion of lower symmetry was looked for, except any that an order of spins or orbitals brings, so the crystal may be unstable against one.", "The hull is built from a list of measured and predicted phases of these elements, in the same method. Most of those were relaxed by a learned potential and then loosely by DFT, which in a few left the potential's cell as it was.", "The energies of the metals with a U, and of O₂, F₂ and Cl₂, each have a shift that is fitted to measured formation enthalpies.", "A label such as Cr1 counts that element's sites, in the structure's order.", "The formation energy is relative to Cr's fitted energy, black P (measured enthalpies usually start from red P or else from white P, which lies higher) and O₂'s fitted energy.", "Its gap is called direct or indirect in the zone of the magnetic cell, which is twice as large as the crystal's primitive cell and folds its bands.", "In our tests on oxides, the gap in r²SCAN with a U missed measured ones by 0.5 eV on average, and was about as often too wide as too narrow.", "r²SCAN+U can choose the wrong magnetic order, or give one to a crystal that really has none."], "structure": {"cell": {"a": 10.451, "b": 12.935, "c": 6.316}, "sites": [["Cr", "4a", 0, 0, 0], ["Cr", "8g", 0.25, 0.1343, 0.25], ["P", "4e", 0, 0.25, 0.0823], ["P", "8g", 0.25, 0.5732, 0.25], ["O", "8h", 0, 0.1506, 0.9563], ["O", "8i", 0.1223, 0.25, 0.2271], ["O", "16j", 0.1389, 0.0096, 0.2151], ["O", "16j", 0.224, 0.1362, 0.5557]], "relaxed_in": "r²SCAN+U (U = 1 eV on Cr)", "before_relaxation": {"source": "a measured one from the Crystallography Open Database", "space_group": "Imma", "cell": {"a": 10.406, "b": 12.9, "c": 6.299}, "sites": [["Cr", "4a", 0, 0, 0], ["Cr", "8g", 0.25, 0.1341, 0.25], ["P", "4e", 0, 0.25, 0.0801], ["P", "8g", 0.25, 0.574, 0.25], ["O", "8h", 0, 0.1493, 0.9532], ["O", "8i", 0.12, 0.25, 0.2275], ["O", "16j", 0.1399, 0.0088, 0.2155], ["O", "16j", 0.2259, 0.1353, 0.5576]]}}, "values": {"formation_energy_eV_per_atom": -2.47, "energy_above_hull_meV_per_atom": 0, "band_gap_eV": 2.91, "gap_is_direct": false, "least_direct_gap_eV": 2.92, "density_g_per_cm3": 3.43, "volume_Å3_per_atom": 11.86, "magnetic_order": "antiferromagnetic", "kind_of_order_is_decided_in_this_method": true, "net_moment_μB_per_formula_unit": 0.0, "dimensions_of_bonding": 3, "is_polar": false, "nearest_neighbours_Å": {"P–O": 1.5, "Cr–O": 1.95}, "neighbours": {"Cr1 and Cr2": "6 O at 1.95 to 2.01 Å [CrO₆ octahedron, angles 72 to 102°]", "P1 and P2": "4 O at 1.50 to 1.60 Å", "O1 and O4": "1 P at 1.50 to 1.51 Å and 1 Cr at 1.95 to 1.97 Å (P–O–Cr 140 to 141°)", "O2 and O3": "1 P at 1.57 to 1.60 Å and 2 Cr at 1.99 to 2.01 Å"}, "shortest_distances_of_other_pairs_Å": {"Cr–Cr": 2.99}, "lowest_mixture_of_other_formulas": [{"formula": "Cr2P4O13", "space_group": "P2_1/c", "share_of_atoms": 0.792, "formation_energy_eV_per_atom": -2.445, "structure_is_from": "the Materials Project"}, {"formula": "Cr2O3", "space_group": "R-3c", "share_of_atoms": 0.208, "formation_energy_eV_per_atom": -2.375, "structure_is_from": "the Materials Project"}], "energy_above_that_mixture_meV_per_atom": -40}, "measured": ["Measured at an unlisted temperature: a = 10.406 Å, b = 12.900 Å and c = 6.299 Å (Attfield et al., Nature 322, 620, 1986; COD 1544344). The relaxed volume is 1.0% larger. In the measured cell, the relaxed fractional coordinates put every atom within 0.03 Å of its measured place.", "Measured: volume 11.74 Å³/atom (diffraction)."], "notes_on_the_results": {"notes": ["Through its 6 O, Cr1 shares corners with 4 Cr (Cr–O–Cr 123°) and 6 P. Through its 6 O, Cr2 shares edges with 1 Cr and 1 P, and corners with 2 Cr (Cr–O–Cr 123°) and 4 P. Through its 4 O, P1 shares corners with 6 Cr. Through its 4 O, P2 shares an edge with 1 Cr, and corners with 4 Cr.", "Another structure of this formula, one from the Materials Project in space group Cmcm, lies 4 meV per atom above the crystal, which counts as a tie, and its volume is about 13% smaller.", "The relaxed crystal is itself among the listed phases, one from the Materials Project, and the Materials Project or the COD lists a sample in its space group.", "Occupations of the d shells' natural orbitals, out of 1 for each spin, with U = 1 eV on Cr: Cr1, majority 0.98 × 2, 0.97, 0.28 × 2 and minority 0.22 × 2, 0.08 × 2, 0.06; Cr2, majority 0.98 × 3, 0.29, 0.28 and minority 0.23, 0.22, 0.10, 0.09, 0.05."]}, "run_times": {"relaxation_and_ground_state": ["The learned potential PET-OMat, first guess at the structure, which DFT may not use (36 atoms): 13 s on 4 vCPUs (AMD EPYC).", "r²SCAN+U single point, 6 runs (36 atoms, 24 k-points): from 14 s (light settings) to 33 s (spin-polarised, light settings) on 4 vCPUs, summing to 2.2 min.", "r²SCAN+U single point, 15 runs (spin-polarised): from 8 s (36 atoms, 24 k-points, light settings) to 40 s (72 atoms, 48 k-points) on 16 vCPUs (AMD EPYC), summing to 4.2 min.", "r²SCAN+U relaxation, 3 runs (spin-polarised): from 16 s (36 atoms, 24 k-points, 6 steps) to 32 s (72 atoms, 12 k-points, 5 steps) on 16 vCPUs (AMD EPYC), summing to 73 s.", "r²SCAN+U single point with band energies, 2 runs (72 atoms, 48 k-points, spin-polarised): 45 s (bands at 12 k-points) and 83 s (bands at 40 k-points) on 16 vCPUs (AMD EPYC).", "Together these used 2.2 vCPU-hours."]}}